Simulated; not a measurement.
{"formula": "Sr6IrAu", "space_group": "C2/m", "property": "electric field gradients and quadrupole couplings", "method": {"name": "r²SCAN+rVV10", "program": "dft", "known_error": "These runs use's own PAW data, which differ from the ground state's."}, "notes": ["The gradients are for atoms at rest. Vzz is the tensor's principal value of largest size. A coupling is the size of eQVzz/h, for the isotope's tabulated quadrupole moment Q (Stone, IAEA, INDC(NDS)-0833, 2021). A site's number counts its element's sites in the structure's order.", "Spin–orbit coupling is left out, which can move the gradients at and beside Ir and Au. In our tests it moved some heavy elements' by next to nothing, and Bi's in Bi₂Se₃ by over half."], "caution": "Some of these results are doubtful; see the notes after them.", "values": {"sites": {"Sr1": {"Vzz_1e21_V_per_m2": -6.63, "asymmetry": 0.01, "isotope": "87Sr", "quadrupole_coupling_size_MHz": 48.9, "highest_NQR_line_MHz": 8.15}, "Sr2": {"Vzz_1e21_V_per_m2": 3.63, "asymmetry": 0.5, "isotope": "87Sr", "quadrupole_coupling_size_MHz": 26.7, "highest_NQR_line_MHz": 4.37}, "Ir": {"Vzz_1e21_V_per_m2": -1.15, "asymmetry": 0.82, "isotope": "191Ir", "quadrupole_coupling_size_MHz": 22.6, "highest_NQR_line_MHz": 12.5}, "Au": {"Vzz_1e21_V_per_m2": -6.03, "asymmetry": 0.24, "Vzz_axis": "along b", "isotope": "197Au", "quadrupole_coupling_size_MHz": 79.8, "highest_NQR_line_MHz": 40.3}}}, "structure": {"cell": {"a": 7.482, "b": 12.894, "c": 7.465, "beta": 107.25}, "sites": [["Sr", "4i", 0.2471, 0, 0.7628], ["Sr", "8j", 0.2319, 0.1582, 0.2416], ["Ir", "2a", 0, 0, 0], ["Au", "2d", 0, 0.5, 0.5]], "relaxed_in": "r²SCAN+rVV10", "starting_structure": "a calculated one from the Alexandria database"}, "ground_state": {"method": "r²SCAN+rVV10", "program": "dft", "energy_above_hull_meV_per_atom": 29, "magnetic_order": null}, "notes_on_the_results": {"notes": ["By Löwdin's projections in the DFT code, Au's d orbitals hold 9.69 electrons, and dxy + dx²−y² − (dxz + dyz)/2 − dz² is −0.01, with z along the axis of Vzz. These counts move charge from anions to cations, so they compare only between sites with like neighbours, and to about 0.03 electron. A positive imbalance makes Vzz more positive, but uneven p orbitals, which aren't counted, often outweigh it.", "The gradient at Au is less sure than the known error says. Those of linear gold(I) were 11 to 38% too small, and those of square-planar gold(III) up to 1.9 mm/s off, most of all where the measured one is near zero.", "The gradient at Ir is less sure than the known error says.", "At Sr1, Sr2 and Ir, a coarser mesh of k-points may change the gradient by up to a quarter, or by 0.04 × 10²¹ V/m² where it is small.", "Where the asymmetry is near 1, Vzz's sign and axis say little."]}, "run_times": {"this_property": ["r²SCAN+rVV10 single point with electric field gradients (8 atoms, 11×11×11 k-mesh): 77 s on 16 vCPUs (Intel Xeon).", "r²SCAN+rVV10 single point with electric field gradients on a coarser k-mesh as a check (8 atoms, 525 k-points): 2.5 min on 4 vCPUs (Intel Xeon).", "r²SCAN+rVV10 single point (8 atoms, 288 k-points): 20 s on 16 vCPUs (AMD EPYC).", "Together these used 36 vCPU-minutes."]}}